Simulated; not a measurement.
{"formula": "K2MoO3(C2O4)·H2O", "space_group": "P2_1/c", "property": "electric field gradients and quadrupole couplings", "method": {"name": "r²SCAN+U+rVV10 (U = 2.7 eV on Mo)", "program": "dft", "known_error": "In our tests on 74 crystals, none a known magnet or with a U, 83 quadrupole couplings lay typically 10% from the measured ones, but small ones can be far off, and in four salts with nearly degenerate d orbitals Fe's Mössbauer splittings were mostly 1.6 to 3 times too large."}, "notes": ["The gradients are for atoms at rest. Vzz is the tensor's principal value of largest size. A coupling is the size of eQVzz/h, for the isotope's tabulated quadrupole moment Q (Stone, IAEA, INDC(NDS)-0833, 2021). A site's number counts its element's sites in the structure's order.", "Our tests had no ²H. Where water or a CH₃, NH₃ or NH₄ group turns, a measured coupling is an average, and can be far smaller.", "The remaining notes are on the crystal's structure and ground state.", "In our tests on oxides, the gap in r²SCAN with a U missed measured ones by 0.5 eV on average, and was about as often too wide as too narrow."], "caution": "Some of these results are doubtful; see the notes after them.", "structure": {"cell": {"a": 8.623, "b": 12.614, "c": 7.374, "beta": 93.75}, "sites": [["K", "4e", 0.0932, 0.1106, 0.1964], ["K", "4e", 0.3658, 0.0143, 0.7237], ["Mo", "4e", 0.4361, 0.2336, 0.4321], ["H", "4e", 0.0018, 0.6215, 0.9216], ["H", "4e", 0.0758, 0.119, 0.7703], ["C", "4e", 0.2112, 0.7456, 0.5634], ["C", "4e", 0.271, 0.6321, 0.526], ["O", "4e", 0.0515, 0.0739, 0.6658], ["O", "4e", 0.0693, 0.7381, 0.0603], ["O", "4e", 0.1774, 0.5595, 0.4937], ["O", "4e", 0.2648, 0.1946, 0.9214], ["O", "4e", 0.317, 0.6853, 0.092], ["O", "4e", 0.3846, 0.1053, 0.3675], ["O", "4e", 0.4185, 0.6236, 0.5257], ["O", "4e", 0.4746, 0.2165, 0.675]], "relaxed_in": "r²SCAN+U+rVV10 (U = 2.7 eV on Mo)", "starting_structure": "a calculated one from the Materials Project"}, "values": {"sites": {"K1": {"Vzz_1e21_V_per_m2": -0.83, "asymmetry": 0.36, "Vzz_axis": "at 23° to its shortest bond (to O)", "isotope": "39K", "quadrupole_coupling_size_MHz": 1.21, "highest_NQR_line_MHz": 0.62}, "K2": {"Vzz_1e21_V_per_m2": -0.82, "asymmetry": 0.91, "Vzz_axis": "at 36° to its shortest bond (to O)", "isotope": "39K", "quadrupole_coupling_size_MHz": 1.19, "highest_NQR_line_MHz": 0.674}, "Mo": {"Vzz_1e21_V_per_m2": 6.64, "asymmetry": 0.01, "isotope": "95Mo", "quadrupole_coupling_size_MHz": 3.53, "highest_NQR_line_MHz": 1.06}, "H1": {"Vzz_1e21_V_per_m2": 3.74, "asymmetry": 0.13, "isotope": "2H", "quadrupole_coupling_size_MHz": 0.259, "highest_NQR_line_MHz": 0.202}, "H2": {"Vzz_1e21_V_per_m2": 4.06, "asymmetry": 0.13, "isotope": "2H", "quadrupole_coupling_size_MHz": 0.28, "highest_NQR_line_MHz": 0.219}, "C1": {"Vzz_1e21_V_per_m2": 3.75, "asymmetry": 0.36}, "C2": {"Vzz_1e21_V_per_m2": 3.65, "asymmetry": 0.4}, "O1": {"Vzz_1e21_V_per_m2": -14.6, "asymmetry": 0.79, "isotope": "17O", "quadrupole_coupling_size_MHz": 9.07, "highest_NQR_line_MHz": 2.48}, "O2": {"Vzz_1e21_V_per_m2": -13.9, "asymmetry": 0.24, "isotope": "17O", "quadrupole_coupling_size_MHz": 8.61, "highest_NQR_line_MHz": 2.55}, "O3": {"Vzz_1e21_V_per_m2": -14.5, "asymmetry": 0.17, "isotope": "17O", "quadrupole_coupling_size_MHz": 8.98, "highest_NQR_line_MHz": 2.68}, "O4": {"Vzz_1e21_V_per_m2": 1.98, "asymmetry": 0.39, "isotope": "17O", "quadrupole_coupling_size_MHz": 1.22, "highest_NQR_line_MHz": 0.357}, "O5": {"Vzz_1e21_V_per_m2": -9.77, "asymmetry": 0.93, "isotope": "17O", "quadrupole_coupling_size_MHz": 6.05, "highest_NQR_line_MHz": 1.62}, "O6": {"Vzz_1e21_V_per_m2": 2.43, "asymmetry": 0.56, "isotope": "17O", "quadrupole_coupling_size_MHz": 1.51, "highest_NQR_line_MHz": 0.429}, "O7": {"Vzz_1e21_V_per_m2": 9.8, "asymmetry": 0.88, "isotope": "17O", "quadrupole_coupling_size_MHz": 6.06, "highest_NQR_line_MHz": 1.64}, "O8": {"Vzz_1e21_V_per_m2": 5.12, "asymmetry": 0.2, "isotope": "17O", "quadrupole_coupling_size_MHz": 3.17, "highest_NQR_line_MHz": 0.944}}}, "ground_state": {"method": "r²SCAN+U+rVV10", "program": "dft", "energy_above_hull_meV_per_atom": 92, "magnetic_order": "none"}, "notes_on_the_results": {"notes": ["Where the asymmetry is near 1, Vzz's sign and axis say little."]}, "run_times": {"this_property": ["r²SCAN+U+rVV10 single point with electric field gradients (60 atoms, 48 k-points): 43 s on 16 vCPUs (AMD EPYC)."]}}